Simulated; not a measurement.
{"formula": "BAs", "space_group": "F-43m", "property": "a dopant's or impurity's charge states, levels and formation energy", "of": {"defect": "F on As's site"}, "series": ["Guests on As's site in BAs (F-43m)", "F on As's site in different crystals"], "results": {"r²SCAN": {"method": {"name": "r²SCAN supercell at one k-point, searched from several starting structures in PBEsol, corrected for its size, and set against HSE06's band edges, with the energies of the states that are stable or nearly so from a larger supercell of 128 atoms at four k-points", "program": "VASP 6.6.1 for the supercells and the alignment of the band edges, and our DFT code for the host's permittivities, gap in HSE06 and competing phases, with our own scripts for the search, the relaxations and the size correction", "known_error": "As it's run here, against 16 measured levels of s and p elements on a site (12 in Si or Ge), this method was 0.09 eV off on average, or 7% of the gap (34% at worst), where guessing mid-gap is 31% off. That passed our mark. It gave no value for 2 more. The tests of the method as it's run here weren't blind: the calculation, and our rules for which values count, were refined after results on those cases had been seen, though nothing was fitted to them. Formation energies were checked only for 8 interstitial 3d metals in Si, and were 0.43 eV (16%) from measured ones on average, and mostly too low.", "formation_energies": "They are VASP's, all lowered by 0.03 eV, which is our DFT code's difference from it on single points at a charge of 0, each with its own elements. That is because VASP's PAW files here are lighter."}, "values": {"host_band_gap_in_HSE06_eV": 1.83, "stable_charges": [1, 0, -1], "transition_levels": [{"charges": "+1/0", "above_valence_band_eV": 0.64, "below_conduction_band_eV": 1.19}, {"charges": "0/-1", "above_valence_band_eV": 1.13, "below_conduction_band_eV": 0.69}], "formation_energy_with_fermi_level_at_valence_band_top_eV": {"+1": 4.66, "0": 5.3, "-1": 6.43, "-2": 9.17}, "formation_energy_with_fermi_level_in_mid_gap_eV": 5.3, "growth_for_these_energies": {"favours_the_defect": "most", "chemical_potentials_from_elements_at_0_K_eV": {"F": -3.92, "As": 0.0}, "in_equilibrium_with": ["the phases into which the crystal would decompose, in its place", "elemental As", "solid B₆As from the Materials Project", "solid BF₃ from the Materials Project"]}, "unpaired_electrons": {"+1": 1, "0": 0, "-1": 1}}, "bader_charges": {"method": "Bader's partition of r²SCAN's density in our DFT code, on VASP's structures and spins, in units of e. They are usually much smaller than formal charges.", "by_the_cell's_charge": {"+1": {"guest": -0.88, "atom_that_it_replaces": -0.21, "nearest_neighbours": [{"element": "B", "count": 1, "mean_charge": 0.93, "in_the_perfect_crystal": 0.21}]}, "0": {"guest": -0.9, "atom_that_it_replaces": -0.21, "nearest_neighbours": [{"element": "B", "count": 1, "mean_charge": 0.94, "in_the_perfect_crystal": 0.21}]}, "−1": {"guest": -0.91, "atom_that_it_replaces": -0.21, "nearest_neighbours": [{"element": "B", "count": 1, "mean_charge": 0.95, "in_the_perfect_crystal": 0.21}]}}}, "second_code": {"method": "Our DFT code repeated the stable states in r²SCAN as single points on VASP's structures and spins, with its own PAW files and its own energies of the elements. It then searched each for a lower electronic state, with the spin free and the atoms held. The structures, the band edges, any change in a larger supercell and any hydrogen-like estimate are taken from the first calculation, so those aren't checked.", "levels_above_valence_band": {"(+1/0)": {"VASP_eV": 0.64, "dft_eV": 0.64, "difference_as_percent_of_the_gap": 0.1}, "(0/−1)": {"VASP_eV": 1.13, "dft_eV": 1.14, "difference_as_percent_of_the_gap": 0.5}}, "formation_energy_from_the_elements_in_mid_gap": {"VASP_eV": 1.4, "dft_eV": 1.38, "difference_as_percent": -1.8}, "search_by_charge": {"+1": "It found no state more than 0.05 eV lower.", "0": "It found no state more than 0.05 eV lower.", "−1": "It found no state more than 0.05 eV lower."}}, "g0w0": {"method": "Our DFT code ran G₀W₀ from r²SCAN, without spin–orbit coupling, on the host's own cell, with a k-mesh of 5×5×5, and on the defect's closed shells, with the supercell's 54 sites and one k-point. A closed shell's quasiparticle gives the level with the atoms held, and our own code corrects that for the cell's size, taking its charge as a point. VASP's energy of the relaxation that follows is added where an electron leaves, and subtracted where one arrives. A level that takes several electrons at once is the mean of its steps. These levels weren't converged in the cell's size or checked against measurements, and a d or f level can depend strongly on the functional from which G₀W₀ starts.", "host's_gap_eV": 2.01, "levels": {"(+1/0)": {"r²SCAN's_level_as_percent_of_HSE06's_gap": 35, "G₀W₀'s_level_above_its_valence_band_eV": 0.59, "as_percent_of_its_gap": 30, "steps": [{"from_charge": 0, "to_charge": 1, "G₀W₀'s_level_with_the_atoms_held_eV": 0.35, "r²SCAN's_relaxation_energy_eV": 0.12, "change_in_a_larger_supercell_eV": 0.12}]}, "(0/−1)": {"r²SCAN's_level_as_percent_of_HSE06's_gap": 62, "G₀W₀'s_level_above_its_valence_band_eV": 1.44, "as_percent_of_its_gap": 71, "steps": [{"from_charge": 0, "to_charge": -1, "G₀W₀'s_level_with_the_atoms_held_eV": 2.02, "r²SCAN's_relaxation_energy_eV": 0.38, "doubt": "Relaxed from its copy nearest the initial structure, the final state lies 0.29 eV higher in this supercell, so the relaxation energy is unsure by at least that difference.", "change_in_a_larger_supercell_eV": -0.2}]}}}}, "HSE06": {"method": {"name": "HSE06 supercell at one k-point, with the atoms relaxed from where r²SCAN left them after a search in PBEsol, and corrected for its size, with r²SCAN's changes of energy in a larger supercell of 128 atoms at four k-points", "program": "Our DFT code, after the semilocal runs in VASP 6.6.1, with our own scripts for the search, the relaxations and the size correction", "known_error": "As it's run here, against 18 measured levels of s and p elements on a site (13 in Si or Ge), this method was 0.08 eV off on average, or 9% of the gap (36% at worst), and mostly too high, where guessing mid-gap is 32% off. That passed our mark. The tests of the method as it's run here weren't blind: the calculation, and our rules for which values count, were refined after results on those cases had been seen, though nothing was fitted to them."}, "values": {"host_band_gap_eV": 1.83, "stable_charges": [1, 0, -1], "transition_levels": [{"charges": "+1/0", "above_valence_band_eV": 0.62, "below_conduction_band_eV": 1.21}, {"charges": "0/-1", "above_valence_band_eV": 1.22, "below_conduction_band_eV": 0.61}]}}, "DD-RSH-CAM": {"method": {"name": "DD-RSH-CAM supercell at one k-point, with the atoms relaxed from where r²SCAN left them after a search in PBEsol, and corrected for its size, with r²SCAN's changes of energy in a larger supercell of 128 atoms at four k-points", "program": "Our DFT code, after the semilocal runs in VASP 6.6.1, with our own scripts for the search, the relaxations and the size correction", "known_error": "As it's run here, against 16 measured levels of s and p elements on a site (13 in Si or Ge), this method was 0.10 eV off on average, or 10% of the gap (42% at worst), and mostly too high, where guessing mid-gap is 31% off. That passed our mark. It gave no value for 2 more. The tests of the method as it's run here weren't blind: the calculation, and our rules for which values count, were refined after results on those cases had been seen, though nothing was fitted to them."}, "values": {"host_band_gap_eV": 1.79, "stable_charges": [1, 0, -1], "transition_levels": [{"charges": "+1/0", "above_valence_band_eV": 0.54, "below_conduction_band_eV": 1.25}, {"charges": "0/-1", "above_valence_band_eV": 1.31, "below_conduction_band_eV": 0.49}]}}}, "formation_energy_from_the_elements_in_mid_gap": {"about": "The guest comes from its element at 0 K, and any atom that it replaces returns to its own, so no compound limits their chemical potentials. The Fermi level is in the middle of HSE06's gap, and each method has its own lowest charge there. The elements have r²SCAN's structures and magnetic orders in each method, but for weak moments and moves worth under 0.05 eV, and any change that r²SCAN found in a larger supercell is added in each. Unless it's noted otherwise, the r²SCAN and rev-vdW-DF2 values are VASP's, shifted by our DFT code's difference from it on single points in r²SCAN. The HSE06 value comes from the same code and supercells as its levels, with no dispersion forces. The rev-vdW-DF2 value comes from single points in VASP on r²SCAN's structures and spins, at each charge within 0.5 eV of the lowest in r²SCAN. HSE06's and rev-vdW-DF2's formation energies haven't been checked against measurements.", "r²SCAN": {"program": "VASP, shifted towards our DFT code", "charge": 0, "energy_eV": 1.38}, "HSE06": {"program": "our DFT code", "charge": 0, "energy_eV": 1.89, "by_charge_with_fermi_level_at_valence_band_top_eV": {"+1": 1.27, "0": 1.89, "−1": 3.11}}, "rev-vdW-DF2": {"program": "VASP, shifted towards our DFT code", "charge": 0, "energy_eV": 1.26}, "agreement": {"on_the_sign": "they agree", "spread_eV": 0.63, "spread_as_percent_of_the_mean_size": 42}}, "explaining_quantities": {"about": "These are for the first supercell, and the charges that came out stable, except those whose energy is only an estimate. Each functional relaxes from the last one's structure, and stops once it's predicted to gain under 8 meV more (16 in r²SCAN, after its first step), so distances may be a few hundredths of an Å off its own minimum, or still the last one's. One k-point can split bonds that should be equal, by as much as 6% for a soft centre in a narrow gap, and so a splitting of that size doesn't show a real distortion. A guest's move off its site may be false too. Orbitals are Kohn–Sham ones at the supercell's one k-point, which misses the band edges, and count from that functional's own valence-band top with no correction for the cell's charge, so they aren't transition levels. The nearest atoms needn't all be bonded.", "host_band_edges_on_r²SCAN's_structure_with_the_mean_potentials_aligned": {"r²SCAN": {"valence_band_top_eV": 0.0, "conduction_band_bottom_eV": 1.37}, "HSE06": {"valence_band_top_eV": -0.3, "conduction_band_bottom_eV": 1.52}}, "host_static_permittivity_in_r²SCAN_principal_values": [9.4, 9.4, 9.4], "r²SCAN": {"moments_and_shares": "within VASP's atomic spheres", "nearest_atoms_of_the_replaced_atom_Å": {"B": [2.07, 2.07, 2.08, 2.08]}, "by_charge": {"+1": {"no_atom_moved_in_this_functional": true, "nearest_atoms_Å": {"B": [1.42, 2.64, 2.65, 2.67]}, "guest_off_its_site_Å": 0.64, "largest_move_of_a_host_atom_Å": 0.31, "the_cell's_moment_μB": 1, "moment_on_the_guest_μB": 0.02, "highest_filled_orbital": {"eV": -0.33, "percent_on_the_guest": 4}, "lowest_empty_orbital": {"eV": 0.57, "percent_on_the_guest": 4}}, "0": {"no_atom_moved_in_this_functional": true, "nearest_atoms_Å": {"B": [1.41, 2.58, 2.59, 2.63]}, "guest_off_its_site_Å": 0.68, "largest_move_of_a_host_atom_Å": 0.24, "the_cell's_moment_μB": 0, "highest_filled_orbital": {"eV": 0.19, "percent_on_the_guest": 5}, "lowest_empty_orbital": {"eV": 1.39, "percent_on_the_guest": 5}}, "-1": {"no_atom_moved_in_this_functional": true, "nearest_atoms_Å": {"B": [1.39, 2.49, 2.61, 2.64]}, "guest_off_its_site_Å": 0.7, "largest_move_of_a_host_atom_Å": 0.2, "the_cell's_moment_μB": 1, "moment_on_the_guest_μB": 0.03, "highest_filled_orbital": {"eV": 0.45, "percent_on_the_guest": 4}, "lowest_empty_orbital": {"eV": 1.96, "percent_on_the_guest": 2}}}}, "HSE06": {"moments_and_shares": "Hirshfeld's and Voronoi's, in our DFT code", "nearest_atoms_of_the_replaced_atom_Å": {"B": [2.07, 2.07, 2.08, 2.08]}, "by_charge": {"+1": {"nearest_atoms_Å": {"B": [1.41, 2.67, 2.68, 2.69]}, "guest_off_its_site_Å": 0.66, "largest_move_of_a_host_atom_Å": 0.33, "the_cell's_moment_μB": 1, "moment_on_the_guest_μB": 0.05, "highest_filled_orbital": {"eV": -0.08, "percent_on_the_guest": 6}, "lowest_empty_orbital": {"eV": 1.04, "percent_on_the_guest": 7}}, "0": {"nearest_atoms_Å": {"B": [1.4, 2.6, 2.61, 2.65]}, "guest_off_its_site_Å": 0.71, "largest_move_of_a_host_atom_Å": 0.24, "the_cell's_moment_μB": 0, "highest_filled_orbital": {"eV": 0.32, "percent_on_the_guest": 7}, "lowest_empty_orbital": {"eV": 1.91, "percent_on_the_guest": 4}}, "-1": {"nearest_atoms_Å": {"B": [1.39, 2.52, 2.64, 2.67]}, "guest_off_its_site_Å": 0.73, "largest_move_of_a_host_atom_Å": 0.21, "the_cell's_moment_μB": 1, "moment_on_the_guest_μB": 0.04, "highest_filled_orbital": {"eV": 0.52, "percent_on_the_guest": 4}, "lowest_empty_orbital": {"eV": 2.43, "percent_on_the_guest": 3}}}}, "DD-RSH-CAM": {"moments_and_shares": "Hirshfeld's and Voronoi's, in our DFT code", "nearest_atoms_of_the_replaced_atom_Å": {"B": [2.07, 2.07, 2.08, 2.08]}, "by_charge": {"+1": {"nearest_atoms_Å": {"B": [1.41, 2.66, 2.68, 2.69]}, "guest_off_its_site_Å": 0.66, "largest_move_of_a_host_atom_Å": 0.32, "the_cell's_moment_μB": 1, "moment_on_the_guest_μB": 0.05, "highest_filled_orbital": {"eV": -0.14, "percent_on_the_guest": 6}, "lowest_empty_orbital": {"eV": 1.01, "percent_on_the_guest": 7}}, "0": {"nearest_atoms_Å": {"B": [1.38, 2.62, 2.64, 2.66]}, "guest_off_its_site_Å": 0.74, "largest_move_of_a_host_atom_Å": 0.25, "the_cell's_moment_μB": 0, "highest_filled_orbital": {"eV": 0.23, "percent_on_the_guest": 7}, "lowest_empty_orbital": {"eV": 1.94, "percent_on_the_guest": 4}}, "-1": {"nearest_atoms_Å": {"B": [1.37, 2.54, 2.64, 2.66]}, "guest_off_its_site_Å": 0.75, "largest_move_of_a_host_atom_Å": 0.2, "the_cell's_moment_μB": 1, "moment_on_the_guest_μB": 0.04, "highest_filled_orbital": {"eV": 0.54, "percent_on_the_guest": 4}, "lowest_empty_orbital": {"eV": 2.38, "percent_on_the_guest": 3}}}}}, "structure": {"host": {"relaxed_in": "r²SCAN", "relaxed_by": "our DFT code", "cell": {"a": 4.784}, "sites": [["B", "4a", 0, 0, 0], ["As", "4c", 0.25, 0.25, 0.25]], "starting_structure": "a measured one from the Crystallography Open Database"}, "defect_in_r²SCAN": {"supercell_vectors_Å": [[-7.177, 0.0, 7.177], [0.0, 7.177, 7.177], [-7.177, 7.177, 0.0]], "the_16_nearest_atoms_from_the_guest_by_charge_Å": {"+1": [["B", 0.82, -0.81, 0.82], ["B", -1.73, -0.98, -1.74], ["B", 1.0, 1.74, -1.74], ["B", -1.74, 1.76, 1.0], ["As", -0.36, -2.02, 2.02], ["As", 2.03, -2.02, -0.37], ["As", 2.03, 0.38, 2.02], ["As", -2.75, -2.01, -0.35], ["As", -2.75, 0.36, 2.03], ["As", -0.34, -2.02, -2.76], ["As", -0.34, 2.77, 2.02], ["As", 2.04, 0.35, -2.76], ["As", 2.03, 2.77, -0.35], ["B", -1.55, -3.22, 0.83], ["B", 0.84, -3.22, -1.55], ["B", -1.55, -0.82, 3.23]], "0": [["B", 0.82, -0.8, 0.82], ["B", -1.71, -0.89, -1.71], ["B", 0.91, 1.72, -1.71], ["B", -1.73, 1.75, 0.93], ["As", -0.38, -1.99, 2.01], ["As", 2.01, -2.0, -0.38], ["As", 2.01, 0.4, 2.01], ["As", -2.76, -1.97, -0.38], ["As", -0.38, -1.98, -2.77], ["As", -2.77, 0.4, 1.99], ["As", 1.99, 0.4, -2.77], ["As", 1.99, 2.78, -0.38], ["As", -0.38, 2.79, 1.99], ["B", 0.81, -3.18, -1.57], ["B", -1.58, -3.18, 0.81], ["B", 3.2, -0.79, -1.58]], "-1": [["B", -0.85, -0.82, -0.74], ["B", 1.65, 1.68, -0.8], ["B", 1.67, -0.92, 1.79], ["B", -0.95, 1.7, 1.78], ["As", 0.34, -2.03, -1.93], ["As", -2.05, 0.37, -1.93], ["As", -2.04, -2.01, 0.47], ["As", 2.72, 0.38, -1.9], ["As", 0.35, 2.76, -1.9], ["As", 2.73, -2.0, 0.48], ["As", -2.03, 2.76, 0.48], ["As", 0.35, -1.99, 2.85], ["As", -2.02, 0.38, 2.84], ["B", 1.54, -0.82, -3.1], ["B", -0.85, 1.57, -3.1], ["B", 1.54, -3.2, -0.72]]}}}, "notes": {"on all the methods": ["Charges from +2 to −4 were calculated, in a supercell of 54 atoms whose images lie 10.1 Å apart. There, at one mean-value k-point, away from Γ, VASP relaxed 56 defect structures with PBEsol, and then, with r²SCAN, the best at each charge that the defect held. A relaxation stops, often at its first step in the second functional, once it is predicted to gain under 4 meV more in the first or 8 meV in the second (16 after its first step), and that gain is counted. One that runs out of steps may have up to 50 meV left. The size correction (after Kumagai and Oba) uses a static permittivity of 9.4. Of the structures in PBEsol, 28 began from random distortions, at charges of +1, 0 and −1. Where PBEsol left other forms near the best there, the lowest few were relaxed in r²SCAN too. That stage found no clearly lower state that is counted.", "Only the nearest neighbours are listed, so longer bonds may be left out.", "Every value leaves out spin–orbit coupling, which in r²SCAN narrows the host's gap by 0.07 eV (5%).", "The host was relaxed with its symmetry kept. On a coarser k-mesh that both codes took, VASP's gap with the supercell's PAW files differs from our DFT code's in HSE06 by +0.004 eV (+0.2%), and in DD-RSH-CAM by +0.047 eV (+2.6%). The conduction-band bottom is set by our DFT code's gap, so depths below it from VASP's cells would change by as much against VASP's own.", "DD-RSH-CAM's share of exact exchange comes from the electronic permittivity in r²SCAN, and wasn't made self-consistent. Fitted to the screening in the random-phase approximation on r²SCAN's bands, its inverse range is 1.37 Å⁻¹.", "The search can still miss a lower structure. In 91 settled defects of a random sample, twelve further random starting structures at each charge that they held lowered the least energy at some Fermi level by over 0.1 eV in 11, in r²SCAN's first supercell. The median of those falls was 0.4 eV (17% of the gap), and the largest 1.9 eV. Counting unstable charges too, 27 of 424 states fell by over 0.1 eV. This record's values include no such further random structures.", "To scale any error here, 0.1 eV is 5.5% of this crystal's gap in HSE06. The tests and other runs of ours that the methods' notes cite mostly used earlier builds of the programs."], "on r²SCAN": ["Aligned by the mean electrostatic potential, HSE06's valence-band top lies 0.30 eV below r²SCAN's, and its conduction-band bottom 0.15 eV above r²SCAN's, whose gap is 1.37 eV with the supercell's settings. Unless it is said below, a deep level stays put while those edges move, so its depth changes by that edge's shift.", "With r²SCAN, VASP also relaxed the states that are stable or nearly so in a larger supercell, of 128 atoms whose images lie 13.5 Å apart, and corrected them likewise. That changed their energies by +0.13 eV at +1, +0.26 eV at 0 and +0.06 eV at −1. In that cell they and the perfect crystal were last relaxed with four k-points in place of one, which by itself changed their energies by up to 0.18 eV. The results include those changes, while the structures and the relaxation that follows a capture are the first cell's. Any other charge takes the change of the nearest one that was repeated. Counting from the valence-band top, the first cell alone gave (+1/0) at 0.52 eV; (0/−1) at 1.33 eV. A still larger cell might move (+1/0), (0/−1) and the formation energy by up to as much again, either way.", "At a charge of +1, with one unpaired electron and 69% of the atoms' spin on three B, it has 1 B at 1.42 Å, where As had 4 B at 2.07 Å (of which 3 B are now 2.64 to 2.67 Å away), and lies 0.6 Å off the site. At a charge of 0, it has 1 B at 1.41 Å, where As had 4 B at 2.07 Å (of which 3 B are now 2.58 to 2.63 Å away), and lies 0.7 Å off the site. At a charge of −1, with one unpaired electron and 74% of the atoms' spin on three B, it has 1 B at 1.39 Å, where As had 4 B at 2.07 Å (of which 3 B are now 2.49 to 2.64 Å away), and lies 0.7 Å off the site.", "These energies put the crystal 23 meV per atom above its competing phases of other formulas, which is within the functional's error, so it is taken as level with them, which narrows the chemical potentials' range or fixes them.", "By the forces that set off that motion, the phonons' mean energy is 64 meV, and so the Huang–Rhys factor is 1.4. That makes the band 0.18 eV wide at half its height in the cold, and 0.19 eV at 300 K. The two states' parabolas cross 3.1 eV up, which is the classical barrier to capture without light. Any error in HSE06's gap passes into these energies. The two charges' structures weren't found in matching places and orientations, and copies that are alike in the crystal can differ in energy in this supercell at its one k-point. So the final state was relaxed again from its copy nearest the initial structure, and ended 0.45 eV higher. The forces lead towards that copy, so the relaxation and distance above are to it. Stiff modes rule the phonons' mean energy, so the Huang–Rhys factor is a lower bound. In our tests of an earlier version of this method in GaN, emission peaks were 0.15 to 0.9 eV too low, or 4 to 26% of its gap.", "These numbers aren't settled, and are only for information. With the Fermi level at the valence-band top, the formation energy came out at 5.72 eV at a charge of +2.", "With the Fermi level at the valence-band top, the formation energy is 12.34 eV at a charge of −3 and 16.16 eV at −4. By these runs those charges are never stable, and in a larger cell the defect may not keep them.", "F₂ is taken as no richer than at 1000 K and 1 bar, and all else is at 0 K.", "At a charge of −2, where it isn't stable, the last carriers may be the band's own, which only so small a cell holds near the defect.", "The chemical potentials rest on energies at 0 K in r²SCAN, by our DFT code, of the elements, the host and any competing phases, each relaxed within its symmetry and searched for lower magnetic states in small cells. Those phases were picked from lists of known and predicted crystals by earlier calculations and learned potentials' estimates, so one may have been missed. Unmeasured cells that seem to be only the host with a little of the guest weren't counted.", "The potentials depend on a compound that is made of molecules, and is counted as a solid at 0 K. If it's a gas in a real growth, the defect's cost could differ by an eV or more."], "on HSE06": ["Our DFT code then relaxed the perfect cell and seven of the defect's structures in HSE06, on the same lattice. The perfect cell's atoms hardly moved. The valence-band top is the perfect cell's highest level, moved by HSE06's step from its k-point to the true top, and the gap of 1.8 eV is HSE06's by our DFT code.", "At each structure's end our DFT code searched for a lower electronic state, with the net spin free. The atoms were held in that search, so it can miss a state that is lower only once they have moved. For the states that count it found none more than 0.03 eV lower.", "With r²SCAN, VASP also relaxed the states that are stable or nearly so in a larger supercell, of 128 atoms whose images lie 13.5 Å apart, and corrected them likewise. That changed their energies by +0.13 eV at +1, +0.26 eV at 0 and +0.06 eV at −1. In that cell they and the perfect crystal were last relaxed with four k-points in place of one, which by itself changed their energies by up to 0.18 eV. HSE06 wasn't run in that cell, and its energies at those charges are given the same changes. A still larger cell might move a level by up to as much again, either way. Any other charge takes the change of the nearest one that was repeated.", "At a charge of +1, with one unpaired electron and 58% of the atoms' spin on three B, it has 1 B at 1.41 Å, where As had 4 B at 2.07 Å (of which 3 B are now 2.68 Å away), and lies 0.7 Å off the site. At a charge of 0, it has 1 B at 1.40 Å, where As had 4 B at 2.07 Å (of which 3 B are now 2.60 to 2.65 Å away), and lies 0.7 Å off the site. At a charge of −1, with one unpaired electron and 64% of the atoms' spin on three B, it has 1 B at 1.39 Å, where As had 4 B at 2.07 Å (of which 3 B are now 2.52 to 2.67 Å away), and lies 0.7 Å off the site.", "The defect's own relaxation in HSE06 gained 0.01 eV at +2, 0.01 eV at +1, 0.01 eV at 0, 0.02 eV at −1, 0.02 eV at −2, 0.01 eV at −3 and 0.02 eV at −4.", "By the forces that set off that motion, the phonons' mean energy is 60 meV, and so the Huang–Rhys factor is 2.0. That makes the band 0.20 eV wide at half its height in the cold, and 0.22 eV at 300 K. The two states' parabolas cross 2.5 eV up, which is the classical barrier to capture without light. Any error in HSE06's gap passes into these energies. Stiff modes rule the phonons' mean energy, so the Huang–Rhys factor is a lower bound. This hybrid's light, as it's calculated here, wasn't checked against measurement."], "on DD-RSH-CAM": ["Our DFT code then relaxed the perfect cell and seven of the defect's structures in DD-RSH-CAM, on the same lattice. The perfect cell's atoms hardly moved. The valence-band top is the perfect cell's highest level, moved by DD-RSH-CAM's step from its k-point to the true top, and the gap of 1.8 eV is DD-RSH-CAM's by our DFT code. DD-RSH-CAM's share of exact exchange falls from 100% at short range to 11% at long range, which is the inverse of the crystal's electronic permittivity, and is half way between at 0.3 Å.", "At each structure's end our DFT code searched for a lower electronic state, with the net spin free. The atoms were held in that search, so it can miss a state that is lower only once they have moved. At a charge of −4 it found a state 0.04 eV lower, with a net moment of 0.0 μB, which isn't counted, since a carrier is in a band or a wide orbital there, which gains too much by exchange with itself in so small a cell.", "With r²SCAN, VASP also relaxed the states that are stable or nearly so in a larger supercell, of 128 atoms whose images lie 13.5 Å apart, and corrected them likewise. That changed their energies by +0.13 eV at +1, +0.26 eV at 0 and +0.06 eV at −1. In that cell they and the perfect crystal were last relaxed with four k-points in place of one, which by itself changed their energies by up to 0.18 eV. DD-RSH-CAM wasn't run in that cell, and its energies at those charges are given the same changes. A still larger cell might move a level by up to as much again, either way. Any other charge takes the change of the nearest one that was repeated.", "That puts (+1/0) 1.19 eV and (0/−1) 0.69 eV below HSE06's conduction-band bottom.", "At a charge of +1, with one unpaired electron and 56% of the atoms' spin on three B, it has 1 B at 1.41 Å, where As had 4 B at 2.07 Å (of which 3 B are now 2.67 Å away), and lies 0.7 Å off the site. At a charge of 0, it has 1 B at 1.38 Å, where As had 4 B at 2.07 Å (of which 3 B are now 2.62 to 2.66 Å away), and lies 0.7 Å off the site. At a charge of −1, with one unpaired electron and 63% of the atoms' spin on three B, it has 1 B at 1.37 Å, where As had 4 B at 2.07 Å (of which 3 B are now 2.54 to 2.66 Å away), and lies 0.8 Å off the site.", "The defect's own relaxation in DD-RSH-CAM gained 0.02 eV at +2, 0.01 eV at +1, 0.03 eV at 0, 0.03 eV at −1, 0.04 eV at −2, 0.03 eV at −3 and 0.03 eV at −4.", "By the forces that set off that motion, the phonons' mean energy is 73 meV, and so the Huang–Rhys factor is 1.9. That makes the band 0.24 eV wide at half its height in the cold, and 0.25 eV at 300 K. The two states' parabolas cross 2.2 eV up, which is the classical barrier to capture without light. Any error in DD-RSH-CAM's gap passes into these energies. Stiff modes rule the phonons' mean energy, so the Huang–Rhys factor is a lower bound. This hybrid's light, as it's calculated here, wasn't checked against measurement."]}, "run_times": ["HSE06 single point, with a search for lower states, in our DFT code, 2 runs (54 atoms): 161 to 303 s each on 8 vCPUs (AMD EPYC, Intel Xeon).", "HSE06 relaxation, with a search for lower states, in our DFT code, 8 runs (54 atoms): 88 to 2,543 s each on 8 vCPUs (AMD EPYC, Intel Xeon).", "HSE06 band edges of the host in our DFT code (2 atoms): 7 s on 16 vCPUs (AMD EPYC).", "DD-RSH-CAM single point, with a search for lower states, in our DFT code, 2 runs (54 atoms): 211 to 216 s each on 8 vCPUs (AMD EPYC, Intel Xeon).", "DD-RSH-CAM relaxation, with a search for lower states, in our DFT code, 8 runs (54 atoms): 127 to 1,468 s each on 8 vCPUs (AMD EPYC, Intel Xeon).", "DD-RSH-CAM band edges of the host in our DFT code (2 atoms): 8 s on 16 vCPUs (AMD EPYC).", "HSE06 single point of a reference in our DFT code, 2 runs (2 atoms): 5 to 57 s each on 8 vCPUs (AMD EPYC).", "r²SCAN single point, with a search for lower states, in our DFT code, 4 runs (54 atoms): 38 to 365 s each on 8 vCPUs (AMD EPYC, Intel Xeon).", "r²SCAN single point of a reference in our DFT code, 2 runs (2 atoms): 5 to 6 s each on 8 vCPUs (AMD EPYC).", "G₀W₀ of the host in our DFT code (2 atoms): 22 s on 16 vCPUs (Intel Xeon).", "G₀W₀ of a doped supercell in our DFT code (54 atoms): 179 s on 16 vCPUs (Intel Xeon)."]}